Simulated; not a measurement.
{"formula": "Ce3PdS6", "space_group": "Cmc2_1", "property": "electric field gradients and quadrupole couplings", "method": {"name": "r²SCAN", "program": "dft", "known_error": "In our tests on 74 crystals, 83 quadrupole couplings of various elements lay typically 10% from the measured ones, and within 25% four times in five, though small ones can be far off."}, "notes": ["The gradients are for atoms at rest. Vzz is the tensor's principal value of largest size. A coupling is the size of eQVzz/h, for the isotope's tabulated quadrupole moment Q (Stone, IAEA, INDC(NDS)-0833, 2021). A site's number counts its element's sites in the structure's order.", "Spin–orbit coupling is left out, which can move the gradients at and beside Ce. In our tests it moved some heavy elements' by next to nothing, and Bi's in Bi₂Se₃ by over half.", "The remaining notes are on the crystal's structure and ground state.", "r²SCAN leaves the 4f electron of trivalent Ce at the Fermi level, which can make an insulator a metal. A partly filled 4f shell has several states in r²SCAN, and a calculation can end in one that is up to 0.1 eV per atom above the lowest."], "caution": "Some of these results are doubtful; see the notes after them.", "structure": {"cell": {"a": 10.826, "b": 13.305, "c": 6.431}, "sites": [["Ce", "4a", 0, 0.1113, 0], ["Ce", "8b", 0.1773, 0.3947, 0.0875], ["Pd", "4a", 0, 0.3064, 0.6579], ["S", "4a", 0, 0.2766, 0.2766], ["S", "4a", 0, 0.4719, 0.7982], ["S", "8b", 0.1615, 0.027, 0.2929], ["S", "8b", 0.176, 0.2303, 0.8226]], "relaxed_in": "r²SCAN", "starting_structure": "a calculated one from the Alexandria database"}, "values": {"sites": {"Ce1": {"Vzz_1e21_V_per_m2": null}, "Ce2": {"Vzz_1e21_V_per_m2": null}, "Pd": {"Vzz_1e21_V_per_m2": null}, "S1": {"Vzz_1e21_V_per_m2": 3.92, "asymmetry": 0.32, "Vzz_axis": "along c (towards a neighbouring Pd)", "isotope": "33S", "quadrupole_coupling_size_MHz": 6.58, "highest_NQR_line_MHz": 3.34}, "S2": {"Vzz_1e21_V_per_m2": 3.5, "asymmetry": 0.31, "Vzz_axis": "towards a neighbouring Pd", "isotope": "33S", "quadrupole_coupling_size_MHz": 5.88, "highest_NQR_line_MHz": 2.99}, "S3": {"Vzz_1e21_V_per_m2": 0.48, "asymmetry": 0.46, "Vzz_axis": "at 27° to its shortest bond (to Ce)", "isotope": "33S", "quadrupole_coupling_size_MHz": 0.801, "highest_NQR_line_MHz": 0.414}, "S4": {"Vzz_1e21_V_per_m2": 5.09, "asymmetry": 0.2, "Vzz_axis": "towards a neighbouring Pd", "isotope": "33S", "quadrupole_coupling_size_MHz": 8.55, "highest_NQR_line_MHz": 4.3}}}, "ground_state": {"method": "r²SCAN", "program": "dft", "energy_above_hull_meV_per_atom": 120, "magnetic_order": "none"}, "notes_on_the_results": {"notes": ["In 10²¹ V/m², Vzz comes out as +6.97 (asymmetry 0.93) at Ce1 and −4.39 (asymmetry 0.55) at Ce2. That isn't given as a value, since the f shell may be partly filled, and this calculation can't be relied on for which of its orbitals are filled.", "In 10²¹ V/m², Vzz comes out as +0.47 (asymmetry 0.11) at Pd. That isn't given as a value, since it's what is left of large parts that cancel, on which our codes have disagreed.", "By Löwdin's projections, S1's p orbital along the axis of Vzz holds 1.50 electrons, and the two across it 1.52 each on average; S2's p orbital along the axis of Vzz holds 1.51 electrons, and the two across it 1.54 each on average; S4's p orbital along the axis of Vzz holds 1.50 electrons, and the two across it 1.52 each on average. These counts move charge from anions to cations, so they compare only between sites with like neighbours, and to about 0.03 electron. In our tests an imbalance of under 0.2 electron followed the gradient poorly.", "Where the asymmetry is near 1, Vzz's sign and axis say little.", "The remaining notes are on the crystal's structure and ground state.", "In r²SCAN, a gap as narrow as this crystal's is often half the real one, or less.", "Its Ce comes out tetravalent, with no moment, which is doubtful in a compound without N, O, F or Cl: in our tests Ce was trivalent in all 30 such compounds that had a gap and a measured structure, though most of their formulas ask for that. So the real crystal, if it exists, may have moments on Ce, and then a narrower gap or none, whatever the method's usual error."]}, "run_times": {"this_property": ["r²SCAN single point with electric field gradients (20 atoms, 90 k-points): 6.1 min on 4 vCPUs (Intel Xeon).", "r²SCAN single point (20 atoms, 90 k-points): 5.4 min on 4 vCPUs (Intel Xeon).", "Together these used 46 vCPU-minutes."]}}